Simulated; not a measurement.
{"formula": "Ba2MgAg3As4", "space_group": "P-4m2", "property": "orbital make-up of the electronic states", "method": {"name": "r²SCAN, with Löwdin's projections of the states", "program": "our DFT code", "known_error": "In our tests on 61 crystals, our DFT code and VASP agreed within 0.05 eV on a centre and 1 point on a share nine times in ten, but another choice of orbitals often changes a share by 10 to 60% of itself, and typically moves a centre by 0.1 eV, or by 0.3 for an early metal's d and 0.7 for a metal's p."}, "notes": ["Our DFT code projects the states on free atoms' orbitals, made orthogonal by Löwdin's method, and our own script averages over energy, so counts and shares are approximate.", "A shell's centre is the mean energy of the middle 80% of its filled states, over all its element's atoms, and its marks are the means around their 10% and 90% points. Its count includes its share of the bonds, so a formally empty shell has one too.", "Energies are from the Fermi level, and states are counted down to −12 eV, or −17 for Ba 5p, As 4s and As 4p. A shell may have gaps between its marks, so its centre is a mean and needn't be a level. Weight in a distant band can pull a mark far out, and the centre too.", "Densities of states are of both spins, and are converged to about 5%, except beside narrow peaks and in dips. Those at the Fermi level are averaged over about 0.1 eV, so beside a steep edge they take in its tail.", "The rest of the states lies in shells that aren't named, such as most elements' outer s, or in no orbital, as between the atoms. Most metals' empty p shells aren't projected on, so their neighbours' counts and shares take in part of that weight.", "The empty d shell of Ba is projected on for the shares, and not for the counts.", "The d shell of Ba is wide enough to take in part of the neighbours' states, so its weight at the Fermi level can be too high.", "These states are calculated without spin–orbit coupling, which would split Ba 5p."], "structure": {"cell": {"a": 4.628, "c": 11.069}, "sites": [["Ba", "2g", 0, 0.5, 0.2602], ["Mg", "1a", 0, 0, 0], ["Ag", "1b", 0.5, 0.5, 0], ["Ag", "2g", 0, 0.5, 0.6232], ["As", "1c", 0.5, 0.5, 0.5], ["As", "1d", 0, 0, 0.5], ["As", "2g", 0, 0.5, 0.8641]], "relaxed_in": "r²SCAN", "starting_structure": "a calculated one from the Alexandria database"}, "values": {"filled_shells": {"Ba 5p": {"electrons_per_atom": 6.0, "centre_eV": -13.72, "lower_mark_eV": -13.9, "upper_mark_eV": -13.0}, "Ag 4d": {"electrons_per_atom": 9.8, "centre_eV": -4.86, "lower_mark_eV": -5.6, "upper_mark_eV": -3.4}, "As 4s": {"electrons_per_atom": 1.8, "centre_eV": -10.74, "lower_mark_eV": -12.0, "upper_mark_eV": -6.4}, "As 4p": {"electrons_per_atom": 4.3, "centre_eV": -2.65, "lower_mark_eV": -5.5, "upper_mark_eV": -0.7}}, "states_at_the_fermi_level_per_eV_per_atom": 0.16, "mean_states_per_eV_per_atom_in_ranges_from_the_fermi_level": {"−1.5 to 0 eV": 0.42, "−0.3 to 0 eV": 0.22, "0 to 0.3 eV": 0.13, "0 to 1.5 eV": 0.13}, "shares_at_the_fermi_level_percent": {"As 4p": 66, "Ba 5d": 13, "Ag 4d": 12, "As 4s": 4, "the rest": 5}, "states_at_the_fermi_level_per_eV_per_atom_of_its_element": {"Ba 5d": 0.11, "Ag 4d": 0.067, "As 4s": 0.017, "As 4p": 0.27}}, "ground_state": {"method": "r²SCAN", "program": "our DFT code", "energy_above_hull_meV_per_atom": 41, "magnetic_order": "none"}, "notes_on_the_results": {"notes": ["Within 1.5 eV of the Fermi level the density of states, per eV and atom and averaged over about 0.1 eV, is highest (0.66) at the lower end of that range. Within 1.5 eV of the Fermi level it is lowest (0.11) at +0.65 eV."]}, "run_times": {"this_property": ["Our DFT code, r²SCAN single point with density of states, 2 runs (10 atoms, 256 k-points, 1,176-point k-mesh for the density of states): 35 to 38 s each on 16 vCPUs (AMD EPYC).", "Of these, the runs added for the analysis of the shells (methods run: r²SCAN) used 10 vCPU-minutes.", "Of these, the runs added for the analysis of the Fermi level (methods run: r²SCAN) used 9.3 vCPU-minutes.", "A calculation may also rest on runs that weren't added for it."]}}